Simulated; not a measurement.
{"formula": "CsKPH", "space_group": "P3m1", "property": "refractive index and optical absorption", "method": {"name": "r²SCAN+rVV10 by independent particles, moved to HSE06's gap, without excitons, local fields, phonons or spin–orbit coupling", "program": "dft", "known_error": "In our tests on 54 crystals with direct gaps over 1.2 eV, it missed the refractive index measured below the gap by 3% on average, while Abbe numbers were about a quarter too high, and absorption near the edge was often only half the measured."}, "notes": ["Local fields would lower the index and the absorption most for light polarised perpendicular to its layers. In our tests on four layered semiconductors, that index less the one within the layers was 0.2 to 0.6 too high, so a large birefringence may be half the real one, and a small one many times too small or of the wrong sign.", "The onsets share the error of HSE06's gap. In our tests on 150 semiconductors to which it gave 1 to 4 eV, HSE06 missed the measured gap by 0.3 eV on average, and was up to about 1 eV too narrow in ionic ones.", "The remaining notes are on the crystal's structure and ground state.", "The gap in r²SCAN+rVV10 is typically 20 to 30% too narrow, by our tests."], "structure": {"cell": {"a": 5.492, "c": 4.545}, "sites": [["Cs", "1a", 0, 0, 0], ["K", "1b", "1/3", "2/3", 0.4196], ["P", "1c", "2/3", "1/3", 0.586], ["H", "1c", "2/3", "1/3", 0.9037]], "relaxed_in": "r²SCAN+rVV10", "starting_structure": "a calculated one from the Alexandria database"}, "values": {"refractive_index_at_long_wavelengths": 2.08, "electronic_permittivity": 4.34, "refractive_index_at_589_nm": 2.32, "refractive_index_at_589_nm_by_polarisation": {"across c": 2.39, "along c": 2.18}, "birefringence_at_long_wavelengths": 0.084, "birefringence_at_589_nm": 0.204, "abbe_number": null, "onset_of_direct_absorption_at_1_per_μm_eV": 2.36, "onset_above_band_gap_eV": 0.37, "onset_of_direct_absorption_at_10_per_μm_eV": 2.83, "direct_absorption_at_589_nm_per_μm": 0, "efficiency_of_an_ideal_solar_cell_0.5_μm_thick_by_direct_absorption_percent": 12.2}, "ground_state": {"method": "r²SCAN+rVV10", "program": "dft", "energy_above_hull_meV_per_atom": 40, "magnetic_order": "none"}, "notes_on_the_results": {"notes": ["Every transition is moved up by 0.42 eV, which makes the least direct gap 2.35 eV, as in HSE06. The band gap in HSE06 is 1.99 eV, and without phonons nothing is absorbed between the two.", "The transition across r²SCAN+rVV10's least direct gap, at Γ, is allowed: its Kane energy 2|p|²/m is 3.06 eV, as a mean over polarisations (4.6 across c and 0.00 along c). That is summed over the 2 transitions within about 0.03 eV of the lowest.", "Some polarisation reaches 1 per μm at 2.35 eV, and at 3.09 eV all of them do, a spread of 0.74 eV. By axis, it is first reached at 2.35 eV across c and 3.09 eV along c.", "Up to 9 eV, the mean ε₂, smoothed by 0.1 eV, has peaks of 5.2 at 3.5 eV, 6.7 at 4.7 eV and 4.6 at 6.1 eV.", "The mean index rises by 0.2822 from 656 to 486 nm, for an Abbe number of 4.7, which doesn't count, since the crystal absorbs at or near those wavelengths.", "Sunlight (AM1.5G) offers 14.8 mA/cm² above the band gap of 1.99 eV, of which a film 500 nm thick on a mirror, with no reflection at its front, absorbs 7.9 by direct transitions. With only the radiative loss of a perfect absorber with that gap, a film's efficiency would be 12.2%. With so indirect a gap a real film also absorbs with a phonon's help, as silicon does, and could be far more efficient."]}, "run_times": {"this_property": ["HSE06 single point with band energies (4 atoms, 5×5×5 k-mesh, bands at 5 k-points): 16 s on 16 vCPUs (Intel Xeon).", "r²SCAN+rVV10 single point with independent-particle optics (4 atoms, 150 k-points, 34 bands, k·p interpolation between the k-points): 24 s on 4 vCPUs (Intel Xeon).", "r²SCAN+rVV10 single point with independent-particle optics (4 atoms, 150 k-points, 1 k-point for the optics, 9 empty bands): 16 s on 4 vCPUs (Intel Xeon).", "Together these used 6.9 vCPU-minutes."]}}